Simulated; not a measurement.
{"formula": "KCu3Te2", "space_group": "C2/m", "property": "point defect", "of": {"defect": "interstitial H"}, "method": {"name": "HSE06 supercell at one k-point, with the atoms held where r²SCAN left them after a search in PBEsol, and corrected for its size", "program": "VASP 6.6.1, with our DFT code for the band gap and the permittivities, our DFT code for the step to the valence-band top, and pydefect 0.10.1 for the correction", "known_error": "Hydrogen's levels were 0.09 eV from measured ones on average in eight semiconductors. Any check of this hybrid's levels against measurement, here or in the notes, used r²SCAN's step from the supercell's highest filled level to the valence-band top. None was repeated with the hybrid's own step, which is used here. That step is calculated in our DFT code, and is taken to be the same in VASP."}, "notes": ["Only its likeliest places were calculated, so a lower one may have been missed. Only the nearest neighbours are listed, so longer bonds may be left out.", "The remaining notes are on the crystal's structure and ground state.", "r²SCAN puts Cu's and Ag's filled d levels too high, so such a compound's gap is typically 0.6 to 1.1 eV too narrow, and can close."], "caution": "Some of these results are doubtful; see the notes after them.", "values": {"host_band_gap_eV": 1.36, "stable_charges": [0, -1], "transition_levels": [{"charges": "0/-1", "above_valence_band_eV": 0.15, "below_conduction_band_eV": 1.2}]}, "structure": {"cell": {"a": 16.455, "b": 4.233, "c": 8.694, "beta": 111.02}, "sites": [["K", "4i", 0.1312, 0, 0.0438], ["Cu", "4i", 0.0863, 0, 0.4147], ["Cu", "4i", 0.3004, 0, 0.5227], ["Cu", "4i", 0.4173, 0, 0.4094], ["Te", "4i", 0.2034, 0, 0.6993], ["Te", "4i", 0.4782, 0, 0.7513]], "relaxed_in": "r²SCAN", "starting_structure": "a measured one from the Crystallography Open Database"}, "ground_state": {"method": "r²SCAN", "program": "our DFT code", "energy_above_hull_meV_per_atom": 20, "magnetic_order": "none"}, "notes_on_the_results": {"notes": ["Charges from +1 to −1 were calculated, in a supercell of 48 atoms whose images lie 9.8 Å apart. There, at one mean-value k-point, away from Γ, VASP relaxed 13 defect structures with PBEsol, and then, with r²SCAN, the best at each charge that the defect held. A relaxation stops, often at its first step in the second functional, once it is predicted to gain under 4 meV more in the first or 8 meV in the second, and that gain is counted. One that runs out of steps may have up to 50 meV left. The size correction (after Kumagai and Oba) uses a static permittivity taken as 10 to 20 by axis. In our DFT code's perturbation theory with r²SCAN a polar vibration is too near zero in frequency to fix the permittivity, and that vibration is taken as real and very soft.", "VASP then ran HSE06 on three of the defect's structures and on the perfect cell, with the atoms held. Those are the states that were stable in r²SCAN or might become so, and the hybrid hasn't tested any other charge. The valence-band top is the perfect cell's highest level, moved by HSE06's own step from its k-point to the true top, and the gap of 1.4 eV is HSE06's by our DFT code. These values leave out spin–orbit coupling, which narrows the ground state's gap by 0.06 eV. The step from the perfect cell's highest filled level to the valence-band top is 0.38 eV, by two HSE06 runs in our DFT code on r²SCAN's structures: the perfect supercell at its one k-point, and the crystal's own cell on a k-mesh. Having only one k-point shifts that level, usually downwards through the exact exchange, and counting the step from it cancels that error.", "As the Fermi level rises through the gap, the defect's charge goes from 0 to −1. (0/−1) lies 0.15 eV above the valence-band top and 1.20 eV below the conduction-band bottom. No positive state was found to be stable in the gap (though the crossing (+1/0) lies only 0.27 eV inside the valence band).", "Counting from the valence-band top, the study from r²SCAN's energies, in the same gap, has (0/−1) at 0.18 eV.", "At a charge of 0, with one unpaired electron and 64% of the atoms' spin on three Cu, two Te and one H, it has 3 Cu at 1.68 to 1.75 Å. At a charge of −1, it has 4 Cu at 1.75 to 1.82 Å, and 5 Cu atoms have moved 0.6 to 0.7 Å towards it.", "At a charge of −1 at least one starting structure didn't settle, or rearranged the whole cell, and is left out."]}, "run_times": {"this_property": ["Our DFT code, r²SCAN single point (12 atoms, 36 k-points): 8 s on 4 vCPUs (Intel Xeon 6975P-C).", "Our DFT code, HSE06 single point with band energies (12 atoms, 60 k-points, bands at 3 k-points): 1.7 min on 16 vCPUs (AMD EPYC 9R45).", "Our DFT code, HSE06 single point (12 atoms, 60 k-points): 71 s on 16 vCPUs (AMD EPYC 9R45).", "Our DFT code, r²SCAN single point with band energies (12 atoms, 80 k-points, bands at 4 k-points): 5 s on 16 vCPUs (Intel Xeon).", "Our DFT code, r²SCAN DFPT Γ-point phonons, permittivity and Born charges with their ground state (12 atoms, 96 k-points, further k-points of its own for the field's response): 2.1 min on 16 vCPUs (Intel Xeon).", "pydefect, finite-size charge corrections, 15 runs: 2 to 3 s each on 4 vCPUs, summing to 39 s.", "Our DFT code, HSE06 single point of the perfect supercell for the step to the valence-band top (48 atoms, 1 k-point): 42 s on 16 vCPUs (Intel Xeon).", "Our DFT code, HSE06 single point with band edges for the step to the valence-band top (12 atoms, 72 k-points): 1.7 min on 16 vCPUs (Intel Xeon).", "Its runs, timed or not, include those on the perfect crystal, and the semilocal search for the defect's structures."]}}